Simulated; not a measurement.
{"formula": "Ag2CdF4", "space_group": "Cmmm", "property": "spin–orbit splittings at the band edges", "method": {"name": "r²SCAN with spin–orbit coupling", "program": "dft", "known_error": "In our tests on 11 semiconductors with no atom heavier than tellurium, r²SCAN's split-off energies were typically 5% under the measured ones (in Carrier and Wei, arXiv:cond-mat/0403409), while its gaps are usually too narrow, and its spin splittings have had only one test against measurement (Sakano et al., arXiv:1205.3005)."}, "notes": ["The bands, and so the gap, were made self-consistent with spin–orbit coupling, with no atom moved.", "The crystal has an inversion, which with time reversal keeps every level twofold, so no band's spins are split.", "The remaining notes are on the crystal's structure and ground state.", "r²SCAN puts Cu's and Ag's filled d levels too high, so such a compound's gap is typically 1 to 2 eV too narrow, and can close."], "values": {"r²SCAN_gap_without_the_coupling_eV": 0.92, "r²SCAN_gap_with_the_coupling_eV": 0.88, "valence_top_at": "Γ", "conduction_bottom_at": "Γ", "valence_spin_splitting_meV": 0, "valence_spin_splitting_coefficient_α_eV_Å": 0, "conduction_spin_splitting_meV": 0, "conduction_spin_splitting_coefficient_α_eV_Å": 0}, "structure": {"cell": {"a": 6.902, "b": 9.93, "c": 3.487}, "sites": [["Ag", "4e", 0.25, 0.25, 0], ["Cd", "2c", 0.5, 0, 0.5], ["F", "4g", 0.2951, 0, 0], ["F", "4j", 0, 0.2766, 0.5]], "relaxed_in": "r²SCAN", "starting_structure": "a calculated one, made by putting other elements into a structure from the Materials Project or the Crystallography Open Database and relaxing it with the learned potential PET-OMat"}, "ground_state": {"method": "r²SCAN", "program": "dft", "energy_above_hull_meV_per_atom": 83, "magnetic_order": "none"}, "notes_on_the_results": {"notes": ["Without the coupling, neither edge is a threefold level that lies clear of the other bands, so no split-off energy is given."]}, "run_times": {"this_property": ["r²SCAN+SOC single point with band energies (7 atoms, 120 k-points, with a search for the band edges over many further k-points): 12 s on 16 vCPUs (Intel Xeon)."]}}